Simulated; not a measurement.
{"formula": "Rb2Ag2HfSe4", "space_group": "C222", "property": "spin–orbit splittings at the band edges", "method": {"name": "r²SCAN with spin–orbit coupling", "program": "dft", "known_error": "In our tests on 11 semiconductors with no atom heavier than tellurium, r²SCAN's split-off energies were typically 5% under the measured ones (in Carrier and Wei, arXiv:cond-mat/0403409), while its gaps are usually too narrow, and its spin splittings have had only one test against measurement (Sakano et al., arXiv:1205.3005)."}, "notes": ["The bands, and so the gap, were made self-consistent with spin–orbit coupling, with no atom moved.", "Coordinates of k are in the reciprocal axes of the conventional cell.", "The remaining notes are on the crystal's structure and ground state.", "r²SCAN+rVV10 puts Cu's and Ag's filled d levels too high, so such a compound's gap is typically 0.6 to 1.1 eV too narrow, and can close."], "values": {"r²SCAN_gap_without_the_coupling_eV": 2.14, "r²SCAN_gap_with_the_coupling_eV": 2.13, "valence_top_at": "near k = (0.49, 0, 0.49)", "conduction_bottom_at": "Γ", "valence_spin_splitting_meV": 16, "conduction_spin_splitting_meV": 0, "conduction_spin_splitting_coefficient_α_eV_Å": "under 0.05"}, "structure": {"cell": {"a": 6.193, "b": 13.818, "c": 6.169}, "sites": [["Rb", "4k", 0.25, 0.25, 0.266], ["Ag", "2a", 0, 0, 0], ["Ag", "2c", 0.5, 0, 0.5], ["Hf", "2b", 0, 0.5, 0], ["Se", "8l", 0.2316, 0.39, 0.7692]], "relaxed_in": "r²SCAN+rVV10", "starting_structure": "a calculated one, made by putting other elements into a structure from the Materials Project or the Crystallography Open Database and relaxing it with the learned potential PET-OMat"}, "ground_state": {"method": "r²SCAN+rVV10", "program": "dft", "energy_above_hull_meV_per_atom": 0, "magnetic_order": "none"}, "notes_on_the_results": {"notes": ["Without the coupling, neither edge is a threefold level that lies clear of the other bands, so no split-off energy is given.", "Spins at the valence edge: the band's two branches lie 16 meV apart, with their spins along [1 0 0]. The edge is a valley away from the k-points at which time reversal makes them meet, so it has no linear coefficient. Of such points the band comes nearest to the edge at the zone-boundary point k = (0.5, 0.5, 0.5), 8.3 meV lower, near which its branches part by 2αk, with α of 0.08 eV Å along [2 3 0], under 0.05 along [0 0 1], and next to nothing at right angles to both.", "Spins at the conduction edge: the band's two branches lie within 1 meV of each other. Near Γ they have no splitting that is linear in k, or one with a coefficient under 0.05 eV Å. The fit gives about 0.022, which is too small to be resolved here."]}, "run_times": {"this_property": ["r²SCAN single point, 2 runs (9 atoms): 10 s (36 k-points) and 37 s (144 k-points) on 4 vCPUs (Intel Xeon).", "r²SCAN single point with band energies, 3 runs (9 atoms, 36 k-points): from 16 s (bands at 7 k-points) to 31 s (bands at 63 k-points) on 4 vCPUs (Intel Xeon), summing to 73 s.", "r²SCAN+SOC single point with band energies (9 atoms, 36 k-points, with a search for the band edges over many further k-points): 49 s on 16 vCPUs (Intel Xeon).", "Together these used 21 vCPU-minutes."]}}